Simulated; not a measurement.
{"formula": "RbAg3Br4", "space_group": "I-42m", "property": "relaxed structure and formation energy", "method": {"name": "r²SCAN+rVV10", "program": "dft"}, "notes": ["A learned potential took the relaxation's first steps, and DFT finished it. No distortion of lower symmetry was looked for, except any that an order of spins or orbitals brings, so the crystal may be unstable against one.", "The hull is built from a list of measured and predicted phases of these elements, in the same method. Most of those were relaxed by a learned potential and then loosely by DFT, which in a few left the potential's cell as it was.", "In our tests the cohesive energies of 22 transition metals missed by 0.4 eV per atom on average, and a compound carries its elements' errors in proportion.", "A label such as Ag1 counts that element's sites, in the structure's order.", "The formation energy is relative to bcc Rb, fcc Ag and solid Br₂.", "Our list of phases has no other structure of this formula, so none was compared.", "r²SCAN+rVV10 puts Cu's and Ag's filled d levels too high, so such a compound's gap is typically 1 to 2 eV too narrow, and can close."], "values": {"formation_energy_eV_per_atom": -0.777, "energy_above_hull_meV_per_atom": 51, "cohesive_energy_eV_per_atom": 2.81, "band_gap_eV": 1.15, "gap_is_direct": false, "least_direct_gap_eV": 1.48, "density_g_per_cm3": 5.3, "volume_Å3_per_atom": 28.54, "magnetic_order": "none", "dimensions_of_bonding": 3, "is_polar": false, "nearest_neighbours_Å": {"Ag–Br": 2.68, "Rb–Br": 3.35}, "neighbours": {"Rb": "8 Br (4 at 3.35 and 4 at 3.48 Å) [RbBr₈ triangular dodecahedron]", "Ag1": "4 Br at 2.68 Å [AgBr₄ tetrahedron, angles 106 to 116°]", "Ag2": "4 Br at 2.75 Å [AgBr₄, with angles of 93 and 154°]", "Br": "3 Ag (1 at 2.68 and 2 at 2.75 Å) and 2 Rb at 3.35 and 3.48 Å"}, "lowest_mixture_of_other_formulas": [{"formula": "AgBr", "space_group": "Fm-3m", "share_of_atoms": 0.625, "formation_energy_eV_per_atom": -0.436, "structure_is_from": "the Materials Project"}, {"formula": "Rb2AgBr3", "space_group": "Pnma", "share_of_atoms": 0.375, "formation_energy_eV_per_atom": -1.481, "structure_is_from": "the Materials Project"}], "energy_above_that_mixture_meV_per_atom": 51}, "structure": {"cell": {"a": 7.493, "c": 8.131}, "sites": [["Rb", "2a", 0, 0, 0], ["Ag", "2b", 0, 0, 0.5], ["Ag", "4d", 0, 0.5, 0.25], ["Br", "8i", 0.2141, 0.2141, 0.3252]], "relaxed_in": "r²SCAN+rVV10", "before_relaxation": {"source": "a calculated one from the Alexandria database", "space_group": "I-42m", "cell": {"a": 7.483, "c": 9.218}, "sites": [["Rb", "2a", 0, 0, 0], ["Ag", "2b", 0, 0, 0.5], ["Ag", "4d", 0, 0.5, 0.25], ["Br", "8i", 0.2091, 0.2091, 0.3284]]}}, "notes_on_the_results": {"notes": ["Through its 4 Br, each Ag shares corners with 8 Ag (Ag–Br–Ag 104 to 150°). That count leaves out Rb.", "No lower state came from starting with parallel or opposed spins.", "The band gap is indirect, from the zone-boundary point k = (0, 0, 1) to Γ. The least direct gap lies at Γ. Here k is in the reciprocal axes of the conventional cell."], "on_the_method": {"known_error": "On compounds with a large volume per atom in our tests, it missed measured formation enthalpies by 0.06 eV per atom and volumes by 1.7% on average. Its competing phases and elements may have used any of our builds. Put on one zero, their energies agreed within 0.13 meV per atom in nine of ten, but about one magnetic run in fifty ended in another state."}}, "run_times": {"relaxation_and_ground_state": ["The learned potential PET-MAD, first guess at the structure, which DFT may not use (8 atoms): 10 s on 4 vCPUs (Intel Xeon).", "r²SCAN+rVV10 single point, 4 runs (8 atoms): from 9 s (3×3×3 k-mesh, light settings) to 22 s (45 k-points, spin-polarised) on 4 vCPUs (Intel Xeon), summing to 62 s.", "r²SCAN+rVV10 relaxation (8 atoms, 45 k-points, 6 steps): 15 s on 4 vCPUs (Intel Xeon).", "r²SCAN+rVV10 single point with band energies, 2 runs (8 atoms, 45 k-points): 14 s (bands at 6 k-points) and 25 s (bands at 34 k-points) on 4 vCPUs (Intel Xeon).", "Together these used 8.4 vCPU-minutes."]}}